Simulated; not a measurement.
{"formula": "Ca2NiIrSn4", "space_group": "Amm2", "property": "relaxed structure and formation energy", "method": {"name": "r²SCAN", "program": "dft", "known_error": "On alloys and other crystals with few anions or none in our tests, it missed measured formation enthalpies by 0.05 eV per atom and volumes by 1.5% on average. Its competing phases and elements may have used any of our builds. Put on one zero, their energies agreed within 0.13 meV per atom in nine of ten, but about one magnetic run in fifty ended in another state."}, "notes": ["A learned potential took the relaxation's first steps, and DFT finished it. No distortion of lower symmetry was looked for, except any that an order of spins or orbitals brings, so the crystal may be unstable against one.", "The values with spin–orbit coupling rest on a further run, with no atom moved. All the others leave it out.", "The hull is built from a list of measured and predicted phases of these elements, in the same method. Most of those were relaxed by a learned potential and then loosely by DFT, which in a few left the potential's cell as it was.", "In our tests the cohesive energies of 22 transition metals missed by 0.4 eV per atom on average, and a compound carries its elements' errors in proportion.", "The states at the Fermi level are averaged over about 0.1 eV.", "A label such as Ca1 counts that element's sites, in the structure's order.", "The formation energy is relative to fcc Ca, ferromagnetic fcc Ni, fcc Ir and grey Sn.", "Our list of phases has no other structure of this formula, so none was compared.", "r²SCAN puts grey tin, the reference for Sn, about 0.1 eV per atom too far below white tin, the metal (against the real difference in Mehl et al., arXiv:2010.07168). So a metal's formation energy can be about 0.1 eV too high for each Sn atom, as our fit to measured intermetallics also finds, with a wide scatter. That changes its energy above the hull only where elemental Sn is a competing phase."], "structure": {"cell": {"a": 7.447, "b": 4.292, "c": 10.977}, "sites": [["Ca", "2a", 0, 0, 0], ["Ca", "2b", 0.5, 0, 0.1293], ["Ni", "2a", 0, 0, 0.2739], ["Ir", "2b", 0.5, 0, 0.8534], ["Sn", "4c", 0.1985, 0, 0.7086], ["Sn", "4c", 0.2913, 0, 0.4141]], "relaxed_in": "r²SCAN", "before_relaxation": {"source": "a calculated one from the Open Quantum Materials Database", "space_group": "Amm2", "cell": {"a": 7.528, "b": 4.316, "c": 11.024}, "sites": [["Ca", "2a", 0, 0, 0], ["Ca", "2b", 0.5, 0, 0.1322], ["Ni", "2a", 0, 0, 0.276], ["Ir", "2b", 0.5, 0, 0.855], ["Sn", "4c", 0.1988, 0, 0.7093], ["Sn", "4c", 0.291, 0, 0.4175]]}}, "values": {"formation_energy_eV_per_atom": -0.545, "energy_above_hull_meV_per_atom": 11, "cohesive_energy_eV_per_atom": 4.17, "band_gap_eV": 0.0, "states_at_fermi_level_per_eV_per_atom": 0.37, "unenhanced_sommerfeld_coefficient_mJ_per_K2_per_mol_of_atoms": 0.88, "density_g_per_cm3": 7.63, "volume_Å3_per_atom": 21.93, "magnetic_order": "none", "formation_energy_with_spin_orbit_eV_per_atom": -0.539, "band_gap_with_spin_orbit_eV": 0.0, "states_at_fermi_level_with_spin_orbit_per_eV_per_atom": 0.37, "dimensions_of_bonding": 3, "is_polar": true, "nearest_neighbours_Å": {"Ni–Sn": 2.66, "Ir–Sn": 2.73, "Ca–Ni": 3.01, "Ca–Ir": 3.03}, "neighbours": {"Ca1": "3 Ni (1 at 3.01 and 2 at 3.28 Å) and 10 Sn (4 at 3.19, 4 at 3.47 and 2 at 3.52 Å)", "Ca2": "3 Ir (1 at 3.03 and 2 at 3.26 Å) and 10 Sn (4 at 3.23, 2 at 3.49 and 4 at 3.55 Å)", "Ni": "6 Sn (2 at 2.66 and 4 at 2.70 Å) and 3 Ca (1 at 3.01 and 2 at 3.28 Å)", "Ir": "6 Sn (4 at 2.73 and 2 at 2.75 Å) and 3 Ca (1 at 3.03 and 2 at 3.26 Å)", "Sn1": "2 Ni at 2.70 Å, 1 Ir at 2.75 Å, 4 Sn (1 at 2.96, 2 at 3.19 and 1 at 3.31 Å) and 5 Ca (2 at 3.23, 2 at 3.47 and 1 at 3.52 Å)", "Sn2": "1 Ni at 2.66 Å, 2 Ir at 2.73 Å, 4 Sn (1 at 3.11, 2 at 3.19 and 1 at 3.31 Å) and 5 Ca (2 at 3.19, 1 at 3.49 and 2 at 3.55 Å)"}, "shortest_distances_of_other_pairs_Å": {"Ca–Ca": 3.98}, "lowest_mixture_of_other_formulas": [{"formula": "CaIrSn2", "space_group": "Cmcm", "share_of_atoms": 0.5, "formation_energy_eV_per_atom": -0.629, "structure_is_from": "the Materials Project"}, {"formula": "Ni6Sn5", "space_group": "C2/c", "share_of_atoms": 0.229, "formation_energy_eV_per_atom": -0.226, "structure_is_from": "our own calculations"}, {"formula": "CaSn", "space_group": "Cmcm", "share_of_atoms": 0.208, "formation_energy_eV_per_atom": -0.75, "structure_is_from": "the Materials Project"}, {"formula": "CaSn2", "space_group": "R-3m", "share_of_atoms": 0.062, "formation_energy_eV_per_atom": -0.548, "structure_is_by_analogy": true}], "energy_above_that_mixture_meV_per_atom": 11}, "notes_on_the_results": {"notes": ["No lower state came from starting with parallel or opposed spins."]}, "run_times": {"relaxation_and_ground_state": ["The learned potential PET-OMat, first guess at the structure, which DFT may not use (8 atoms): 10 s on 4 vCPUs (AMD EPYC).", "r²SCAN single point, 6 runs (8 atoms): from 12 s (256 k-points, light settings) to 43 s (540 k-points) on 4 vCPUs (AMD EPYC), summing to 2.7 min.", "r²SCAN single point, 4 runs (16 atoms, spin-polarised, light settings): from 20 s (120 k-points) to 32 s (128 k-points) on 16 vCPUs (AMD EPYC), summing to 98 s.", "r²SCAN relaxation, 2 runs (8 atoms, 5 steps): 16 s (240 k-points) and 22 s (540 k-points) on 16 vCPUs (AMD EPYC).", "r²SCAN single point with band energies (8 atoms, 300 k-points, bands at 244 k-points): 20 s on 16 vCPUs (AMD EPYC).", "r²SCAN single point with density of states (8 atoms, 108 k-points, 864-point k-mesh for the density of states): 46 s on 4 vCPUs (AMD EPYC).", "r²SCAN+SOC single point with density of states (8 atoms, 108 k-points, 864-point k-mesh for the density of states): 39 s on 16 vCPUs (AMD EPYC).", "Together these used 67 vCPU-minutes."]}}